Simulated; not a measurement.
{"formula": "Nd5V2O12", "space_group": "P-1", "property": "magnetic ordering temperature, exchange couplings and magnons", "method": {"name": "r²SCAN+U (U = 1 eV on V) fit to collinear orders' energies, with a classical Monte Carlo", "program": "Our DFT code and UppASD 6.0.2", "known_error": "On oxides and fluorides with a U it was mostly too low, and came within a quarter of the measured ordering temperature for 7 of 9 in our first test but only 1 of 11 in a second, where it gave 0.1 to 2 times the measured one, and it was far too high for a ferromagnetic iodide."}, "notes": ["These values belong to the calculated collinear order, which may well not be the real one, and another order would have others.", "The couplings are from the energies of collinear orders, with the relaxed crystal held. 14 runs were made, in cells of up to 76 atoms. The k-meshes have 18 to 45 points.", "The Curie–Weiss temperature is much rougher than an ordering temperature, and can have the wrong sign where couplings compete.", "A coupling's neighbours are the number of such pairs that an atom of its first site has, on average.", "With the same couplings, quantum spins S would have mean-field and Curie–Weiss temperatures (S + 1)/S times as large as these classical ones.", "With a U the couplings and magnons may still be too strong. Classical spins order too low, which can hide that in the temperature.", "The remaining notes are on the crystal's structure and ground state.", "Nd is calculated as trivalent, with its 4f electrons held in the core, so their moment and levels are left out. Its PAW file is pslibrary's, regenerated with an added f projector that was set by agreement with VASP.", "r²SCAN+U can choose the wrong magnetic order, or give one to a crystal that really has none.", "A U can give moments to a compound with one d electron that really has none, as it does the metal SrVO₃, and VO₂, whose ions really pair."], "caution": "Some of these results are doubtful; see the notes after them.", "structure": {"cell": {"a": 6.003, "b": 6.933, "c": 7.592, "alpha": 105.46, "beta": 90.51, "gamma": 115.56}, "sites": [["Nd", "1a", 0, 0, 0], ["Nd", "2i", 0.305, 0.6132, 0.6651], ["Nd", "2i", 0.3115, 0.6186, 0.143], ["V", "2i", 0.2268, 0.0004, 0.4663], ["O", "2i", 0.0074, 0.0038, 0.679], ["O", "2i", 0.0925, 0.687, 0.9166], ["O", "2i", 0.1071, 0.6993, 0.4319], ["O", "2i", 0.4066, 0.3098, 0.0786], ["O", "2i", 0.4089, 0.3043, 0.5778], ["O", "2i", 0.4636, 0.0026, 0.3186]], "relaxed_in": "r²SCAN+U (U = 1 eV on V)", "starting_structure": "a calculated one from the Alexandria database"}, "values": {"neel_temperature_without_4f_moments_K": null, "mean_field_temperature_without_4f_moments_K": null, "curie_weiss_temperature_without_4f_moments_K": 462, "model_keeps_the_order": null, "magnon_bandwidth_meV": null, "mean_spins_with_what_they_induce_μB": {"V": 0.5}, "chief_couplings": [{"pair": "V–V", "distance_Å": 2.77, "neighbours": 1, "spins": "parallel", "J_meV": 122.1}, {"pair": "V–V", "distance_Å": 3.32, "neighbours": 1, "spins": "opposed", "J_meV": 2.6}, {"pair": "V–V", "distance_Å": 6.0, "neighbours": 2, "spins": "opposed", "J_meV": -3.6}, {"pair": "V–V", "distance_Å": 7.56, "neighbours": 1, "spins": "opposed", "J_meV": 2.2}]}, "ground_state": {"method": "r²SCAN+U", "program": "our DFT code", "energy_above_hull_meV_per_atom": 20, "magnetic_order_without_4f_moments": "antiferromagnetic"}, "notes_on_the_results": {"notes": ["Those differ slightly, which adds to the error of any difference between the runs, and can by itself fail a check.", "They are fitted to E = −Σ J e·e over pairs of unit vectors, so a positive J favours parallel spins. There are 8 couplings, out to 7.6 Å, which take in those of longer bonds. Of the couplings, 4 are too small to tell from none, and taken as none. The fit misses the energies by 1.4 meV per spin, where those energies span 130 meV per spin. So large a misfit could hide weak couplings that matter, so the results are rough. The 4f spins of Nd are left out, since those electrons are held in the core. So these results are for the other spins alone. In the real crystal the 4f spins couple to those, which can change the order, its temperature and its magnons, most where the other spins' own couplings are weak.", "All of one atom's couplings add up to: V +125 meV. In such a sum each counts as positive where it favours this order. In the model, parallel spins lie 2.6 meV per spin above this order, with the structure held.", "Cooled in UppASD, the model ends in a spiral or canted state, 2.1 meV per spin below this order. That gain is 3.3% of the cooled state's energy. In that state the V–V pairs at 7.56 Å that are opposed in this order have a mean cosine of +1.00. The gain is under twice what the fit misses its own energies by, so it doesn't show which state is really lower.", "In a classical Monte Carlo (UppASD) the cooled state orders at 26 K, against 499 K in mean field. Since that state isn't the collinear order that was calculated, neither of its temperatures is given as a value. In one direction its order has next to no stiffness, since its layers or chains are hardly coupled or since couplings cancel, and a lone layer or chain of such spins never quite orders. So the Monte Carlo's figure is only an estimate: the temperature at which the order spreads across the finite sample that was simulated, or across one of its layers. Whether and where the real crystal orders would depend on its anisotropy and on quantum fluctuations, which are left out.", "The remaining notes are on the crystal's structure and ground state.", "The crystal's relaxation began in space group C2/m with 19 atoms in the primitive cell, and didn't keep that symmetry.", "Another structure of this formula, one from Alexandria in space group C2, lies 5 meV per atom below the crystal.", "The pattern of the opposed spins is in doubt, since the order that was lowest in rougher runs seems to lack a change of structure by which the ground state gained."]}, "run_times": {"this_property": ["Our DFT code, r²SCAN+U single point, 13 runs (spin-polarised): from 29 s (76 atoms, 18 k-points) to 1.9 min (76 atoms, 24 k-points) on 16 vCPUs, summing to 14 min.", "Our DFT code, r²SCAN+U single point (76 atoms, 24 k-points, spin-polarised): 4.8 min on 16 vCPUs (Intel Xeon).", "UppASD, classical Heisenberg Monte Carlo temperature scan with the model's ground state (4 spins and 10 couplings per cell, supercells of some thousands of spins): 4.6 min on 16 vCPUs (AMD EPYC).", "Together these used 6.3 vCPU-hours."]}}